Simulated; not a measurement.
{"formula": "TiTaRhAu", "space_group": "P4mm", "property": "Mössbauer parameters", "of": {"nucleus": "197Au"}, "method": {"name": "r²SCAN", "program": "dft", "known_error": "Those of linear gold(I) were 11 to 38% too small, and those of square-planar gold(III) up to 1.9 mm/s off, most of all where the measured one is near zero."}, "notes": ["Spin–orbit coupling is left out, which can move the gradients at and beside Ta and Au. In our tests it moved some heavy elements' by next to nothing, and Bi's in Bi₂Se₃ by over half.", "The line was fitted to shifts from −1.47 to +2.45 mm/s, so one outside that range may be further off."], "structure": {"cell": {"a": 3.242, "c": 6.207}, "sites": [["Ti", "1a", 0, 0, 0], ["Ta", "1b", 0.5, 0.5, 0.2804], ["Rh", "1a", 0, 0, 0.4894], ["Au", "1b", 0.5, 0.5, 0.7695]], "relaxed_in": "r²SCAN", "starting_structure": "a calculated one from the Alexandria database"}, "values": {"sites": {"Au": {"isomer_shift_mm_per_s": null, "quadrupole_splitting_mm_per_s": -2.47, "Vzz_1e21_V_per_m2": -23.3, "asymmetry": 0, "Vzz_axis": "along c"}}}, "ground_state": {"method": "r²SCAN", "program": "dft", "energy_above_hull_meV_per_atom": 73, "magnetic_order": "none"}, "notes_on_the_results": {"notes": ["The parameters are for atoms at rest. Velocities are for the γ ray of 77.3 keV. The splitting has the sign of eQVzz, for the ground level's tabulated quadrupole moment Q of +547 mb (Stone, IAEA, INDC(NDS)-0833, 2021).", "At Au the isomer shift comes out as +4.56 mm/s.", "By Löwdin's projections in the DFT code, Au's d orbitals hold 9.57 electrons, and dxy + dx²−y² − (dxz + dyz)/2 − dz² is +0.04, with z along the axis of Vzz. These counts move charge from anions to cations, so they compare only between sites with like neighbours, and to about 0.03 electron. A positive imbalance makes Vzz more positive, but uneven p orbitals, which aren't counted, often outweigh it.", "The isomer shift is against a source in Pt, from the density at the nucleus by a straight line that is fitted to the measured shifts of 12 sites. It misses those by nearly a fifth of their range, so the shift isn't given as a value."]}, "run_times": {"this_property": ["r²SCAN single point with electric field gradients (4 atoms, 14,976 k-points): 3.9 min on 4 vCPUs (Intel Xeon).", "r²SCAN single point with electric field gradients on a coarser k-mesh as a check (4 atoms, 5,832 k-points): 70 s on 4 vCPUs (Intel Xeon).", "r²SCAN single point (4 atoms, 3,150 k-points): 32 s on 4 vCPUs (AMD EPYC).", "Together these used 23 vCPU-minutes."]}}